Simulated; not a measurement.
{"formula": "ZrFe4In", "space_group": "F-43m", "property": "magnetocrystalline anisotropy and orbital moments", "method": {"name": "r²SCAN with spin–orbit coupling, by second variation with a local stand-in for r²SCAN's exchange–correlation kernel in the spins' response", "program": "dft", "known_error": "We haven't tested its orbital moments against measurements."}, "notes": ["Orbital moments are means over a site's atoms, within atomic spheres, in second variation, and positive where parallel to the atom's spin.", "The finest k-mesh has 432 points, with 60 empty bands and a smearing of 0.1 eV.", "The remaining notes are on the crystal's structure and ground state.", "r²SCAN puts the magnetic metals Cr, Fe and Co too low in energy beside many of their compounds, so one that has been made can seem unstable, most of all where that element is among its competing phases.", "r²SCAN can give a metal moments that are too large, or that the real one lacks, and can choose the wrong order."], "structure": {"cell": {"a": 7.077}, "sites": [["Zr", "4a", 0, 0, 0], ["Fe", "16e", 0.6264, 0.6264, 0.6264], ["In", "4c", 0.25, 0.25, 0.25]], "relaxed_in": "r²SCAN", "starting_structure": "a calculated one from the Alexandria database"}, "values": {"anisotropy_constant_MJ_per_m3": null, "spin_magnetisation_T": 1.16, "orbital_moments_μB": {"spins along a": {"Zr": -0.02, "Fe": 0.047}}}, "ground_state": {"method": "r²SCAN", "program": "dft", "energy_above_hull_meV_per_atom": 43, "magnetic_order": "ferrimagnetic"}, "notes_on_the_results": {"notes": ["Spin–orbit coupling is added to the collinear state by second variation. In r²SCAN the spin moments within atomic spheres are Zr −0.69, Fe 2.63, In −0.09 μB.", "The crystal and its order are cubic, so to second order in the coupling no direction is favoured. The fourth-order constant that is left isn't calculated. In a metal it is usually some hundredths of a MJ/m³, but can be much more where an atom has a large orbital moment."]}, "run_times": {"this_property": ["r²SCAN single point with force-theorem magnetic anisotropy (6 atoms, 432 k-points, spin-polarised): 31 s on 4 vCPUs (AMD EPYC)."]}}